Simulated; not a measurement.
{"formula": "Ca2Pt3Al4Si", "space_group": "P-4m2", "property": "plasma frequency and Fermi velocity", "method": {"name": "r²SCAN", "program": "Our DFT code and BoltzTraP2 26.3.1", "known_error": "In our tests on 28 metals, its plasma frequencies missed the measured ones by 13% in the median and were mostly too high, most of all in the magnets Fe and FeSn, at 1.7 and 2.6 times the measured."}, "notes": ["BoltzTraP2 interpolated the bands from 702 irreducible k-points. The sums over the Fermi surface are at 300 K, without spin–orbit coupling. The plasma frequency is Drude's, unscreened. All electrons are taken to have one mean free path λ, which isn't calculated. Correlations that make electrons heavier are left out."], "structure": {"cell": {"a": 4.176, "c": 10.671}, "sites": [["Ca", "2g", 0, 0.5, 0.2465], ["Pt", "1a", 0, 0, 0], ["Pt", "2g", 0, 0.5, 0.632], ["Al", "1c", 0.5, 0.5, 0.5], ["Al", "1d", 0, 0, 0.5], ["Al", "2g", 0, 0.5, 0.8654], ["Si", "1b", 0.5, 0.5, 0]], "relaxed_in": "r²SCAN", "starting_structure": "a calculated one from the Alexandria database"}, "values": {"plasma_frequency_eV": 5.26, "rms_fermi_velocity_1e5_m_per_s": 6.9, "resistivity_times_mean_free_path_1e-16_ohm_m2": 12.8, "lowest_plasma_frequency_eV": 3.09, "highest_plasma_frequency_eV": 6.06, "resistivity_times_mean_free_path_along_best_axis_1e-16_ohm_m2": 9.66, "resistivity_times_mean_free_path_along_worst_axis_1e-16_ohm_m2": 35.8}, "ground_state": {"method": "r²SCAN", "program": "our DFT code", "energy_above_hull_meV_per_atom": 87, "magnetic_order": "none"}, "repeats": [{"of": "a sum over the Fermi surface", "report": ["Fermi surface at 300 K, on the structure that our DFT code relaxed, by BoltzTraP2 on VASP's bands in r²SCAN without spin–orbit coupling.", "The plasma frequency is 6.06 eV in the ab plane and 3.10 along c, with a root mean square of 5.26. The root-mean-square velocity is 6.89 × 10⁵ m/s. On its own k-mesh and at 300 K, this sum has 0.41 states per eV and atom at the Fermi level.", "With one mean free path for all electrons, the resistivity times that path is 9.67 × 10⁻¹⁶ Ω m² in the ab plane and 35.7 along c, with a harmonic mean of 12.8.", "Each run chooses its own uniform k-mesh, which here has 8,464 points, so part of any difference from another run may be the mesh's."], "run_times": {"this_calculation": ["BoltzTraP2, band interpolation and Boltzmann transport, 4 runs (10 atoms, 7 bands): from 4 s (50 irreducible k-points) to 9 s (702 irreducible k-points) on 4 vCPUs (AMD EPYC), summing to 24 s."]}}], "notes_on_the_results": {"notes": ["The plasma frequency is 6.06 eV in the ab plane and 3.09 along c, with a root mean square of 5.26. On their own k-mesh, these sums have 0.41 states per eV and atom at the Fermi level.", "The resistivity times λ is 9.66 × 10⁻¹⁶ Ω m² in the ab plane and 35.8 along c, with a harmonic mean of 12.8."]}, "run_times": {"this_property": ["Our DFT code, r²SCAN single point with band energies (10 atoms, 256 k-points, bands at 50 k-points): 20 s on 4 vCPUs (AMD EPYC).", "Our DFT code, r²SCAN single point with band energies, 6 runs (10 atoms, 256 k-points): from 9 s (bands at 126 k-points) to 20 s (bands at 702 k-points) on 16 vCPUs (AMD EPYC), summing to 89 s.", "BoltzTraP2, band interpolation and Boltzmann transport, 4 runs (10 atoms, 7 bands): from 6 s (50 irreducible k-points) to 9 s (702 irreducible k-points) on 4 vCPUs (AMD EPYC), summing to 28 s.", "Together these used 27 vCPU-minutes."]}}